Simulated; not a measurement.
{"formula": "CrSn2", "space_group": "Fddd", "property": "magnetic ground state among collinear orders", "method": {"name": "r²SCAN", "program": "dft", "known_error": "On metals of V to Ni other than oxides and halides in our tests, it told rightly whether a magnet has a net moment or is an antiferromagnet in 82 of 96, made strong magnets' net moments 14% too large on average, and gave moments to 13 of 22 that have no magnetic order."}, "notes": ["The moments are spins alone, and a site's is that within a sphere whose radius is about 0.4 of its atom's shortest bond.", "A label such as Sn2 counts that element's sites, in the structure's order.", "The values with spin–orbit coupling rest on a further run, with no atom moved and the spins started along c. All the others leave it out.", "A real form can lie above another if it is made at high pressure or temperature. DFT can also misrank two forms, as r²SCAN puts rutile above anatase, and hcp Co above bcc.", "r²SCAN puts the magnetic metals Cr, Fe and Co too low in energy beside many of their compounds, so one that has been made can seem unstable, most of all where that element is among its competing phases. r²SCAN puts grey tin, the reference for Sn, about 0.1 eV per atom too far below white tin, the metal (against the real difference in Mehl et al., arXiv:2010.07168). So a metal's formation energy can be about 0.1 eV too high for each Sn atom, as our fit to measured intermetallics also finds, with a wide scatter. That changes its energy above the hull only where elemental Sn is a competing phase.", "r²SCAN can give a metal moments that are too large, or that the real one lacks, and can choose the wrong order.", "r²SCAN's large moments on Cr made several metals' volumes over 5% too large in our tests."], "caution": "Some of these results are doubtful; see the notes after them.", "structure": {"origin_choice": 2, "cell": {"a": 5.62, "b": 9.803, "c": 18.782}, "sites": [["Cr", "16g", 0.125, 0.125, 0.2527], ["Sn", "16f", 0.125, 0.2907, 0.125], ["Sn", "16g", 0.125, 0.125, 0.5418]], "relaxed_in": "r²SCAN", "starting_structure": "a measured one from the Crystallography Open Database"}, "values": {"magnetic_order": "antiferromagnetic", "kind_of_order_is_decided_in_this_method": true, "net_moment_μB_per_formula_unit": 0.0, "site_moments_μB": {"Cr": [3.29, -3.29], "Sn2": [0.06, -0.06]}, "with_spin_orbit": {"sizes_of_spin_moments_μB": {"Cr": 3.29}}, "without_it_on_the_same_k_points": {"sizes_of_spin_moments_μB": {"Cr": 3.29}}, "list_of_orders": [{"order": "the ground state's order (spins opposed in half of the Cr–Cr pairs at 2.87 Å and none at 4.67 Å)", "energy_meV_per_magnetic_atom": -100}, {"order": "spins opposed in none of the Cr–Cr pairs at 2.87 Å and all at 4.67 Å", "energy_meV_per_magnetic_atom": -83}, {"order": "spins opposed in all of the Cr–Cr pairs at 2.87 Å and none at 4.67 Å", "energy_meV_per_magnetic_atom": -79}, {"order": "spins opposed in 1/4 of the Cr–Cr pairs at 2.87 Å and none at 4.67 Å", "energy_meV_per_magnetic_atom": -72}, {"order": "parallel spins", "energy_meV_per_magnetic_atom": 0}]}, "ground_state": {"method": "r²SCAN", "program": "dft", "energy_above_hull_meV_per_atom": 119}, "notes_on_the_results": {"notes": ["By their coarse meshes of k-points, the list's energies can be several meV off.", "Its volume ends 10% larger than in the measured structure from which it began, which is beyond the usual error.", "Another structure of this formula, one built by analogy in space group I4/mcm, lies 41 meV per atom below the crystal.", "Spins are opposed in half of the Cr–Cr pairs at 2.83 Å. The spins form (011) layers 2.2 Å apart, two up and two down.", "This is the lowest state found from 12 collinear starts. The list's distances and energies, per Cr, are from rougher runs with fewer k-points, on the structure relaxed from parallel spins. With the two compared states relaxed and with the full k-points, this state lies 147 meV per Cr below parallel spins. The list leaves out further states, from −55 up.", "In its magnetic order, a distortion strains the crystal by up to 0.9% and shifts atoms by up to 0.09 Å, which is averaged out in the structure that is given."]}}